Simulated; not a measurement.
{"formula": "Ir", "space_group": "P6_3/mmc", "property": "Bader charges", "method": {"name": "r²SCAN, with Bader's analysis of the density", "program": "our DFT code", "known_error": "In our tests on over 100 crystals, our DFT code's and VASP's mean charges of an element differed by 0.01 e in the median, and by about 0.3 e at most, in perchlorates, where our DFT code's match a calculation with all the electrons."}, "notes": ["A Bader charge is not an oxidation state: in a salt it's usually smaller, and in an alloy it also counts how the atoms share the space.", "Our own script averages the atoms' charges, and gives any maximum of the density on a bond between two like atoms of a non-metal or metalloid to those atoms.", "Electrons between the atoms, as in an electride, count as an atom's unless the density has a maximum there.", "The values leave out spin–orbit coupling."], "caution": "The crystal's structure or ground state is in some doubt; see the notes after the results.", "structure": {"cell": {"a": 2.721, "c": 8.878}, "sites": [["Ir", "2a", 0, 0, 0], ["Ir", "2c", "1/3", "2/3", 0.25]], "relaxed_in": "r²SCAN", "starting_structure": "a calculated one from the Open Quantum Materials Database"}, "values": {"mean_charges_e": {"Ir": 0.0}, "mean_basin_volumes_Å3": {"Ir": 14.2}}, "ground_state": {"method": "r²SCAN", "program": "our DFT code", "energy_above_hull_meV_per_atom": 40, "magnetic_order": "none"}, "notes_on_the_results": {"notes": ["The remaining notes are on the crystal's structure and ground state.", "Another structure of this formula, a measured one (COD 9008470) in space group Fm-3m, lies 40 meV per atom below the crystal."]}, "run_times": {"this_property": ["Our DFT code, r²SCAN single point with Bader charges (4 atoms, 4,608 k-points): 13 s on 4 vCPUs (AMD EPYC)."]}}